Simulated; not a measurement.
{"step": "CH3CH(CH3)NC(CH2)NC(CH3)CH3* → CH3CH(CH3)NC(CH2)NC(CH2)CH3* + H*", "face": "η₂-CuAl(001)", "about": "Part of a network of reactions for the thermal atomic layer deposition of CuAl on itself. The slab was cut from the crystal at rev-vdW-DF2's lattice (a = 12.064, b = 4.085, c = 6.914 Å), and is 11.3 Å thick, with its lowest 70% of atoms held and Al and Cu outermost. That cell is monoclinic, with β = 124.9°. In rev-vdW-DF2 it had the lowest surface energy of 43 endings of 6 low-index faces that aren't polar, each in its smallest cell, at chemical potentials midway between those of the film's equilibria with its two neighbouring solids. In rev-vdW-DF2's tests of this slab with Cl, CO and an adatom, a finer k-mesh than the energies' moved an energy of adsorption by up to 0.02 eV (1.6%), a wider cell (where the site was the same) by 0.01 eV (1.1%), and more held layers by 0.05 eV (3.6%), where the percentages are of those energies' mean size. The film is taken to be this form of the crystal, though it may grow in another, or be amorphous.", "method": "Plane-wave PAW DFT in our DFT code. rev-vdW-DF2 made the structures and vibrations, from starts that learned potentials proposed, and r²SCAN+rVV10, optB88-vdW and RPBE are single points on those structures. optB88-vdW is close kin to rev-vdW-DF2, so their agreement shows little, and RPBE has no dispersion, so it binds large fragments too weakly. A star marks what is adsorbed. Each fragment is alone in its cell on a clean face, where a film that grows is crowded and rough. Energies are electronic, with no zero-point energy unless they say so. The slab is Al72Cu66, with its lowest 96 atoms held, in a cell of 1.48 nm² by 30 Å, with a dipole correction. Its k-mesh is 2×2 shifted for structures and 3×3 shifted for energies, which are extrapolated from a Gaussian smearing of 0.2 eV. Each energy had a search for lower electronic states. rev-vdW-DF2's also tested for a magnet, and the other methods have spin only where it found one. Wavenumbers are with the slab held still, so by the reduced mass the stretch of a bond to one of its atoms is too low, by up to about half where that atom is much the lighter. Reactants and products are each at their lowest found, and apart, from runs that aren't among those timed here. Atoms count as bonded within 1.22 times the sum of their covalent radii plus 0.1 Å, and hollows of different stacking aren't told apart.", "search": "The learned potential PET-MAD began 18 scans and 40 guesses with the bonds half made, and refined the lowest, which it also tried at 24 other places. Another learned potential climbed from 32 copies of the lowest tops. A second search began from a low pose of CH3CH(CH3)NC(CH2)NC(CH3)CH3* that DFT had relaxed, and DFT also tried pulling that apart. DFT tried 4 of the lowest paths, and a lower one may exist. Moves between sites and conformers are taken to be faster than the step. One calculator jumped between all these structures, which is the likely cause of any warning on its trajectory's energy.", "known_errors": ["Against 15 barriers of small molecules on Ru, Rh, Ir and NiAl, derived from measurements (three are those of functionals that match molecular beams, one of them RPBE), the mean absolute error was 0.41 eV (46% of the mean size) in rev-vdW-DF2, 0.50 (55%) in r²SCAN+rVV10, 0.35 (39%) in optB88-vdW and 0.16 (18%) in RPBE. On average rev-vdW-DF2 put the 7 from the gas 0.56 eV (77%) too low, the 5 splittings on the surface 0.29 eV (31%) too low and the 3 recombinations 0.28 eV (22%) too high. In rev-vdW-DF2, 29 differences between them of over 0.2 eV (0.87 on average) were 58% off, and 86% had the right sign. So rev-vdW-DF2 missed our pass mark (0.2 eV and 25%, with differences under 50% off and 85% right in sign). RPBE met it. Trends between faces are barely tested. No measured case had a halogen, a precursor or a large ligand, or was on Mo or a silicide.", "A random 162 steps were searched again on PET-MAD alone, about three times as hard and from another seed. In rev-vdW-DF2 its top was over 0.1 eV lower (about 14% of a typical barrier) in 24, and that much higher in 11. Only 10 of the lower ones were converged saddles that lead to the products, and those were at most 0.5 eV lower.", "As a test of the program alone, VASP made r²SCAN+rVV10 single points on the same structures for 1099 steps of smaller fragments without spin. Its barriers differed from our DFT code's by a mean 0.004 eV (0.6% of their mean size), and by at most 0.03."], "outcome": "The top is a saddle that was converged on DFT's forces, with a negative curvature along its mode. DFT relaxations from its two sides gave the structures before and after it. Those could stop at 0.05 eV/Å, so either may be a shelf and no true minimum.", "top_above_the_reactants_eV": {"rev-vdW-DF2": 0.8, "r²SCAN+rVV10": 0.88, "optB88-vdW": 0.8, "RPBE": 0.78, "range": "0.10 eV, 12% of their mean size (0.08 eV without RPBE)"}, "reaction_energy_eV": {"rev-vdW-DF2": -0.29, "r²SCAN+rVV10": -0.31, "optB88-vdW": -0.38, "RPBE": -0.32, "range": "0.09 eV, 28% of their mean size (0.09 eV without RPBE)", "signs": "agree"}, "rates": {"about": "By transition-state theory, at kT/h over the highest in free energy of the top and the two sides, with no tunnelling, diffusion or count of equivalent paths. Where two fragments meet, a constant is per site, and is to be multiplied by both coverages. The adsorbate's atoms vibrate harmonically on a rigid slab, with imaginary modes and those under 50 cm⁻¹ raised to that, which understates the entropy of what is loosely bound.", "°C": [200, 300, 400], "forward": {"rev-vdW-DF2_zero_point_change_to_the_top_eV": -0.15, "rev-vdW-DF2_prefactor_over_the_top_at_300_°C_per_s": "7.9e+12", "log10_rate_constant_per_s": {"rev-vdW-DF2": [5.9, 7.2, 8.1], "r²SCAN+rVV10": [5.1, 6.5, 7.5], "optB88-vdW": [5.9, 7.2, 8.1], "RPBE": [6.1, 7.4, 8.2], "range": [1.0, 0.9, 0.7], "range_without_RPBE": [0.8, 0.7, 0.6]}}, "backward": {"rev-vdW-DF2_zero_point_change_to_the_top_eV": -0.04, "rev-vdW-DF2_prefactor_over_the_top_at_300_°C_per_s": "2.6e+12", "log10_rate_constant_per_s": {"rev-vdW-DF2": [1.2, 3.2, 4.5], "r²SCAN+rVV10": [0.2, 2.4, 3.9], "optB88-vdW": [0.2, 2.4, 3.9], "RPBE": [1.0, 3.0, 4.4], "range": [1.0, 0.8, 0.6], "range_without_RPBE": [1.0, 0.8, 0.6]}}}, "in_rev-vdW-DF2": {"apart": {"CH3CH(CH3)NC(CH2)NC(CH3)CH3*": "C to 1 Cu; N to 1 Al (×2); C to 1 Al", "CH3CH(CH3)NC(CH2)NC(CH2)CH3*": "C to 1 Al; N to 1 Al (×2)", "H*": "H to 1 Al"}, "along_the_path": {"before": {"eV_against_the_top_on_the_structures_mesh": -0.45, "parting_C7–H9_Å": 1.11, "bonded": "C to 1 Al; N to 1 Al; N to 1 Al and 1 Cu"}, "top": {"eV_against_the_top_on_the_structures_mesh": 0.0, "parting_C7–H9_Å": 1.61, "bonded": "C to 1 Al; N to 1 Al; H to 1 Al; N to 1 Al and 1 Cu"}, "after": {"eV_against_the_top_on_the_structures_mesh": -0.29, "parting_C7–H9_Å": 3.0, "bonded": "C to 1 Al; N to 1 Al; H to 1 Al; N to 1 Al and 1 Cu"}}, "at_the_top": {"bonds_to_the_slab_Å": {"C1–Al(s)": [2.15], "N5–Al(s)": [2.0], "H9–Al(s)": [1.73], "N15–Al(s)": [1.95], "N15–Cu(s)": [2.25]}, "own_bonds_Å": {"C1–C4": 1.42, "C4–N5": 1.37, "N5–C6": 1.39, "C6–C7": 1.38, "C6–C11": 1.5, "C4–N15": 1.43, "N15–C16": 1.5, "C16–C18": 1.53, "C16–C22": 1.53}, "bader_charge_e": -2.04, "bader_charges_e": {"C1": -0.47, "C4": 0.74, "N5": -1.36, "C6": 0.39, "C7": -0.06, "C11": 0.03, "N15": -1.29, "C16": 0.32, "C18": 0.02, "C22": 0.02}, "work_function_eV": {"clean": 4.1, "with_it": 3.65}, "d_band_centre_of_the_bonded_atoms_when_clean_eV": -3.42, "largest_move_of_a_slab_atom_Å": 0.38, "wavenumbers_cm-1": "756i 62 82 91 105 128 160 176 196 221 238 252 258 270 294 322 378 392 411 437 466 493 580 622 649 670 727 742 807 848 871 885 895 916 919 949 993 995 1009 1062 1103 1108 1140 1148 1217 1297 1301 1316 1333 1344 1352 1362 1369 1421 1425 1429 1435 1437 1443 1448 1534 2856 2908 2932 2938 2976 2982 2998 3001 3006 3014 3016 3027 3095 3105", "structure_Å": "C1 0.00 0.00 2.17; H2 0.48 -0.96 2.39; H3 0.45 0.84 2.70; C4 -1.42 -0.01 2.03; N5 -2.16 1.15 2.04; C6 -1.96 2.14 2.99; C7 -2.45 3.41 2.75; H8 -3.25 3.54 2.01; H9 -1.43 4.15 1.76; H10 -2.43 4.14 3.56; C11 -1.17 1.88 4.24; H12 -0.10 2.11 4.13; H13 -1.55 2.53 5.05; H14 -1.25 0.84 4.56; N15 -2.08 -1.21 1.64; C16 -2.70 -1.93 2.80; H17 -3.20 -2.80 2.33; C18 -3.78 -1.11 3.51; H19 -3.36 -0.26 4.06; H20 -4.31 -1.75 4.23; H21 -4.51 -0.72 2.79; C22 -1.65 -2.47 3.77; H23 -2.14 -3.10 4.53; H24 -1.12 -1.66 4.29; H25 -0.91 -3.08 3.24; Al(s) 0.65 0.53 0.19; Al(s) -2.83 1.52 0.20; Al(s) -0.65 4.44 0.24; Al(s) -1.51 -2.25 0.09; Cu(s) -3.58 -0.86 0.00"}}, "notes": ["Whatever has over nine atoms other than H is in a wider cell than the rest. Each energy is taken against its own cell's clean slab."], "run_times": ["a search for a fragment's poses with the learned potential PET-MAD (163 atoms): 1,541 s on 16 vCPUs (AMD EPYC).", "a search for a step's saddles with the learned potential PET-MAD, 2 runs (163 atoms): 1,657 to 2,571 s each on 16 vCPUs (AMD EPYC, Intel Xeon).", "rev-vdW-DF2 search for a saddle and its ends in our DFT code, with the learned potential PET-MAD choosing the steps, 3 runs (163 atoms): 1,830 to 3,656 s each on 16 vCPUs (Intel Xeon).", "rev-vdW-DF2 relaxation of a slab in our DFT code (138 atoms): 83 s on 16 vCPUs (AMD EPYC).", "rev-vdW-DF2 single point on a slab in our DFT code, with a search for lower electronic states, 3 runs (138 to 163 atoms): 58 to 1,721 s each on 16 vCPUs (AMD EPYC, Intel Xeon).", "r²SCAN+rVV10 single point on a slab in our DFT code, with a search for lower electronic states, 2 runs (138 to 163 atoms): 311 to 450 s each on 16 vCPUs (AMD EPYC, Intel Xeon).", "optB88-vdW single point on a slab in our DFT code, with a search for lower electronic states, 2 runs (138 to 163 atoms): 143 to 238 s each on 16 vCPUs (AMD EPYC, Intel Xeon).", "RPBE single point on a slab in our DFT code, with a search for lower electronic states, 2 runs (138 to 163 atoms): 166 to 201 s each on 16 vCPUs (Intel Xeon).", "searches for saddles and their ends with a learned potential, and not DFT (163 atoms): 20 s on one shared H100.", "rev-vdW-DF2 force constants of an adsorbate by finite differences in our DFT code, 5 runs (163 atoms): 939 to 1,605 s each on 16 vCPUs (AMD EPYC, Intel Xeon)."]}